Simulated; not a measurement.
{"formula": "GeMoO4", "space_group": "I4_1md", "property": "electric field gradients and quadrupole couplings", "method": {"name": "r²SCAN+U (U = 2.7 eV on Mo)", "program": "dft", "known_error": "In our tests on 74 crystals, none a known magnet or with a U, 83 quadrupole couplings lay typically 10% from the measured ones, but small ones can be far off, and in four salts with nearly degenerate d orbitals Fe's Mössbauer splittings were mostly 1.6 to 3 times too large."}, "notes": ["The gradients are for atoms at rest. Vzz is the tensor's principal value of largest size. A coupling is the size of eQVzz/h, for the isotope's tabulated quadrupole moment Q (Stone, IAEA, INDC(NDS)-0833, 2021). A site's number counts its element's sites in the structure's order.", "The gradients are those of the magnetic state, whose order, uneven filling of the orbitals or slight distortion can give a site a gradient or an asymmetry that the structure's symmetry forbids. Where it makes a site's atoms differ, the largest is given. An NQR line leaves out the hyperfine field of that order, which would split it.", "The remaining notes are on the crystal's structure and ground state.", "The gap in r²SCAN+U may be too narrow, but a U on Mo or W can also open a gap in a crystal that is really a metal.", "r²SCAN+U can choose the wrong magnetic order, or give one to a crystal that really has none."], "caution": "Some of these results are doubtful; see the notes after them.", "structure": {"cell": {"a": 6.404, "c": 6.113}, "sites": [["Ge", "4a", 0, 0, 0], ["Mo", "4a", 0, 0, 0.4978], ["O", "8b", 0, 0.304, 0.0169], ["O", "8b", 0, 0.3067, 0.485]], "relaxed_in": "r²SCAN+U (U = 2.7 eV on Mo)", "starting_structure": "a calculated one from the Alexandria database"}, "values": {"sites": {"Ge": {"Vzz_1e21_V_per_m2": 3.37, "asymmetry": 0.78, "isotope": "73Ge", "quadrupole_coupling_size_MHz": 16.0, "highest_NQR_line_MHz": 2.52}, "Mo": {"Vzz_1e21_V_per_m2": 17.9, "asymmetry": 0.72, "isotope": "95Mo", "quadrupole_coupling_size_MHz": 9.5, "highest_NQR_line_MHz": 2.63}, "O1": {"Vzz_1e21_V_per_m2": -9.67, "asymmetry": 0.79, "Vzz_axis": "at right angles to c", "isotope": "17O", "quadrupole_coupling_size_MHz": 5.99, "highest_NQR_line_MHz": 1.64}, "O2": {"Vzz_1e21_V_per_m2": 4.82, "asymmetry": 0.98, "isotope": "17O", "quadrupole_coupling_size_MHz": 2.98, "highest_NQR_line_MHz": 0.793}}}, "ground_state": {"method": "r²SCAN+U", "program": "dft", "energy_above_hull_meV_per_atom": 32, "magnetic_order": "ferromagnetic"}, "notes_on_the_results": {"notes": ["By Löwdin's projections, O1's p orbital along the axis of Vzz holds 1.83 electrons, and the two across it 1.60 each on average; O2's p orbital along the axis of Vzz holds 1.59 electrons, and the two across it 1.69 each on average. These counts move charge from anions to cations, so they compare only between sites with like neighbours, and to about 0.03 electron. In our tests such counts followed large changes of a gradient, but not always those of about 10%.", "Where the asymmetry is near 1, Vzz's sign and axis say little.", "The remaining notes are on the crystal's structure and ground state.", "The gap depends on the magnetic order: on the k-points of the final runs in r²SCAN+U, an order with opposed spins at +10.7 meV per Mo has a gap about 0.5 eV wider than the given order's.", "The electrons with a U may settle in several states, and this is the lowest that a search found in this cell."]}, "run_times": {"this_property": ["r²SCAN+U single point with electric field gradients (12 atoms, 384 k-points, spin-polarised): 27 s on 4 vCPUs (AMD EPYC).", "r²SCAN+U single point (12 atoms, 384 k-points, spin-polarised): 51 s on 4 vCPUs (Intel Xeon).", "Together these used 5.2 vCPU-minutes."]}}